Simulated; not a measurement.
{"formula": "C10H12N2O4Zn", "space_group": "P2/c", "property": "Bader charges", "method": {"name": "r²SCAN+rVV10, with Bader's analysis of the density", "program": "our DFT code", "known_error": "In our tests on over 100 crystals, our DFT code's and VASP's mean charges of an element differed by 0.01 e in the median, and by about 0.3 e at most, in perchlorates, where our DFT code's match a calculation with all the electrons."}, "notes": ["Sites are numbered by element in the order of the structure's list, and are given only where an element's atoms differ by 0.05 e or more.", "A Bader charge is not an oxidation state: in a salt it's usually smaller, and in an alloy it also counts how the atoms share the space.", "Our own script averages the atoms' charges, and gives any maximum of the density on a bond between two like atoms of a non-metal or metalloid to those atoms.", "The remaining notes are on the crystal's structure and ground state.", "The gap in r²SCAN+rVV10 is typically 20 to 30% too narrow, by our tests."], "structure": {"cell": {"a": 5.545, "b": 7.085, "c": 13.309, "beta": 105.16}, "sites": [["N", "4g", 0.1934, 0.0754, 0.3421], ["H", "4g", 0.1329, 0.0832, 0.408], ["H", "4g", 0.1735, 0.3777, 0.3307], ["H", "4g", 0.1654, 0.394, 0.0783], ["H", "4g", 0.2583, 0.2571, 0.2291], ["H", "4g", 0.3818, 0.0514, 0.3649], ["H", "4g", 0.3541, 0.1696, 0.9788], ["Zn", "2e", 0, 0.8673, 0.25], ["C", "4g", 0.1359, 0.2522, 0.2813], ["C", "4g", 0.2804, 0.239, 0.6182], ["C", "4g", 0.313, 0.4391, 0.0443], ["C", "4g", 0.3958, 0.3744, 0.5581], ["C", "4g", 0.4164, 0.3147, 0.9868], ["O", "4g", 0.1692, 0.3128, 0.6815], ["O", "4g", 0.2932, 0.0654, 0.6034]], "relaxed_in": "r²SCAN+rVV10", "starting_structure": "a measured one from the Crystallography Open Database"}, "values": {"mean_charges_e": {"N": -1.17, "H": 0.19, "Zn": 1.28, "C": 0.39, "O": -1.26}, "charges_of_unlike_sites_e": {"H1": 0.42, "H2": 0.06, "H3": 0.07, "H4": 0.04, "H5": 0.46, "H6": 0.08, "C1": 0.33, "C2": 1.71, "C3": -0.03, "C4": -0.04, "C5": -0.03}, "mean_basin_volumes_Å3": {"N": 12.3, "H": 5.0, "Zn": 11.4, "C": 8.8, "O": 16.9}}, "ground_state": {"method": "r²SCAN+rVV10", "program": "our DFT code", "energy_above_hull_meV_per_atom": 122, "magnetic_order": "none"}, "run_times": {"this_property": ["Our DFT code, r²SCAN+rVV10 single point with Bader charges (58 atoms, 84 k-points): 34 s on 16 vCPUs (AMD EPYC)."]}}